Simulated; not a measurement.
{"formula": "Sn2P2Se6", "space_group": "P2_1/c", "property": "relaxed structure and ground state", "method": {"name": "r²SCAN+rVV10", "program": "dft", "spin_orbit_shift_from": {"band gap": "r²SCAN+rVV10+SOC", "formation energy": "r²SCAN+rVV10+SOC"}, "in_general": "The crystal is relaxed with density functional theory in a plane-wave PAW code, using r²SCAN+rVV10, with spin. That is r²SCAN, a meta-GGA functional, with the nonlocal rVV10 term for dispersion forces. DFT starts from a learned potential's guess (PET-MAD or PET-OMat) where that lies near the starting structure, and from the starting structure too where the guess goes far. A few collinear magnetic orders are tried wherever a moment survives, and the relaxation keeps the starting symmetry unless such an order lowers it. All this is at 0 K, for perfectly ordered crystals, without zero-point energy, spin–orbit coupling or a Hubbard U."}, "notes": ["Its formula, as written here, counts as 2 formula units."], "structure": {"cell": {"a": 6.852, "b": 7.673, "c": 11.909, "beta": 124.36}, "sites": [["Sn", "4e", 0.2482, 0.128, 0.2891], ["P", "4e", 0.1224, 0.6062, 0.0673], ["Se", "4e", 0.1048, 0.1881, 0.9412], ["Se", "4e", 0.2912, 0.6985, 0.9646], ["Se", "4e", 0.3783, 0.0065, 0.7669]], "relaxed_in": "r²SCAN+rVV10", "starting_structure": "a measured one from the Crystallography Open Database", "before_relaxation": {"space_group": "P2_1/c", "cell": {"a": 6.81, "b": 7.679, "c": 11.706, "beta": 124.47}, "sites": [["Sn", "4e", 0.2158, 0.1251, 0.254], ["P", "4e", 0.1249, 0.6062, 0.0649], ["Se", "4e", 0.1083, 0.1916, 0.944], ["Se", "4e", 0.2862, 0.6979, 0.9585], ["Se", "4e", 0.3787, 0.0075, 0.7693]]}}, "values": {"volume_Å3_per_atom": 25.84, "density_g_per_cm3": 4.97, "formation_energy_eV_per_atom": -0.294, "cohesive_energy_eV_per_atom": 3.32, "band_gap_eV": 1.36, "least_direct_gap_eV": 1.5, "formation_energy_with_spin_orbit_eV_per_atom": -0.288, "band_gap_with_spin_orbit_eV": 1.33, "magnetic_order": "none"}, "measured": ["Measured at an unlisted temperature: a = 6.810 Å, b = 7.679 Å, c = 11.706 Å and β = 124.47° (Soviet Physics, Crystallography 33, 761, 1988; COD 1540830). The relaxed volume is 2.4% larger. In the measured cell, the relaxed fractional coordinates put the farthest atom 0.34 Å from its measured place."], "notes_on_the_results": {"notes": ["Relaxed Sn₂P₂Se₆ (its formula unit is taken as SnPSe₃): space group P2_1/c, 20 atoms in the primitive cell, 25.84 Å³ per atom, 4.97 g/cm³", "Neighbours: Sn has 7 Se at 2.87 to 3.46 Å [1 more Se at 3.71 Å]. P has 3 Se (2 at 2.18 and 1 at 2.22 Å) and 1 P at 2.24 Å. Se1 has 1 P at 2.18 Å and 2 Sn at 2.87 and 3.43 Å. Se2 has 1 P at 2.22 Å and 3 Sn (1 at 2.90, 1 at 3.17 and 1 at 3.46 Å). Se3 has 1 P at 2.18 Å and 2 Sn at 3.00 and 3.16 Å. The shortest Sn–P distance is 3.64 Å.", "DFT ends in this structure both from the starting structure and from a learned potential's guess.", "Formation energy: −0.294 eV per atom, from grey Sn (space group Fd-3m), black P (space group Cmce; measured enthalpies usually start from red P or else from white P, which lies higher) and trigonal Se (space group P3_121).", "Magnetism: no moments survive from a start with parallel spins.", "Band gap (r²SCAN+rVV10): 1.36 eV, indirect, from a point near k = (0, 0.3, 0) to a point near k = (0.42, 0.03, −0.76). The least direct gap is 1.50 eV, at a point near k = (0.43, 0.02, −0.7). Here k is in the reciprocal axes of the conventional cell.", "Band gap in r²SCAN+rVV10, with spin–orbit coupling: 1.33 eV, against 1.36 eV without it. With it the least direct gap is 1.48 eV.", "In r²SCAN+rVV10 the coupling raises the formation energy by 0.006 eV per atom, to −0.288."]}, "run_times": {"this_calculation": ["r²SCAN+rVV10 single point, 3 runs (20 atoms): from 12 s (24 k-points, spin-polarised) to 14 s (72 k-points) on 16 vCPUs (AMD EPYC), summing to 38 s.", "r²SCAN+rVV10 single point (20 atoms, 12 k-points): 15 s on 4 vCPUs (AMD EPYC).", "r²SCAN+rVV10 relaxation, 2 runs (20 atoms): 10 s (12 k-points, 8 steps) and 29 s (24 k-points, 14 steps) on 16 vCPUs (AMD EPYC).", "r²SCAN+rVV10 single point with band energies, 3 runs (20 atoms, 24 k-points): from 16 s (bands at 71 k-points) to 17 s (bands at 52 k-points) on 16 vCPUs (AMD EPYC), summing to 49 s.", "r²SCAN+rVV10+SOC single point with band energies (20 atoms, 12 k-points, bands at 16 k-points): 22 s on 16 vCPUs (AMD EPYC).", "Together these used 40 vCPU-minutes."]}}